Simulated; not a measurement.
{"formula": "C13H9IN2O6", "space_group": "P-1", "property": "spin–orbit splittings at the band edges", "method": {"name": "r²SCAN with spin–orbit coupling", "program": "dft", "known_error": "In our tests on 11 semiconductors with no atom heavier than tellurium, r²SCAN's split-off energies were typically 5% under the measured ones (in Carrier and Wei, arXiv:cond-mat/0403409), while its gaps are usually too narrow, and its spin splittings have had only one test against measurement (Sakano et al., arXiv:1205.3005)."}, "notes": ["The bands, and so the gap, were made self-consistent with spin–orbit coupling, with no atom moved.", "The crystal has an inversion, which with time reversal keeps every level twofold, so no band's spins are split.", "Coordinates of k are in the reciprocal axes of the conventional cell.", "The remaining notes are on the crystal's structure and ground state.", "In a crystal of molecules, the gap in r²SCAN+rVV10 was typically 35 to 45% narrower than by G₀W₀ in our tests.", "With spin–orbit coupling a gap in r²SCAN+rVV10 is usually too narrow, so it needn't be nearer the real one than the gap without."], "values": {"r²SCAN_gap_without_the_coupling_eV": 2.26, "r²SCAN_gap_with_the_coupling_eV": 2.16, "valence_top_at": "zone-boundary point k = (0, 0, 0.5)", "conduction_bottom_at": "near k = (−0.02, 0.29, 0.29)", "valence_spin_splitting_meV": 0, "valence_spin_splitting_coefficient_α_eV_Å": 0, "conduction_spin_splitting_meV": 0, "conduction_spin_splitting_coefficient_α_eV_Å": 0}, "structure": {"cell": {"a": 7.909, "b": 8.318, "c": 11.524, "alpha": 89.35, "beta": 74.42, "gamma": 63.98}, "sites": [["C", "2i", 0.0013, 0.4315, 0.2985], ["C", "2i", 0.0071, 0.4493, 0.8015], ["C", "2i", 0.018, 0.2287, 0.9878], ["C", "2i", 0.0493, 0.9859, 0.697], ["C", "2i", 0.1285, 0.1193, 0.5185], ["C", "2i", 0.1367, 0.8676, 0.2666], ["C", "2i", 0.1497, 0.6138, 0.008], ["C", "2i", 0.1591, 0.5022, 0.0988], ["C", "2i", 0.1779, 0.2927, 0.7964], ["C", "2i", 0.1846, 0.9806, 0.5891], ["C", "2i", 0.1841, 0.1827, 0.8892], ["C", "2i", 0.1843, 0.7305, 0.3392], ["C", "2i", 0.3659, 0.0146, 0.8858], ["H", "2i", 0.0226, 0.1438, 0.0598], ["H", "2i", 0.0895, 0.8759, 0.7514], ["H", "2i", 0.0895, 0.6413, 0.505], ["H", "2i", 0.2198, 0.1244, 0.4313], ["H", "2i", 0.244, 0.8595, 0.1826], ["H", "2i", 0.293, 0.3794, 0.0911], ["H", "2i", 0.3075, 0.2563, 0.7197], ["H", "2i", 0.3256, 0.6119, 0.3161], ["H", "2i", 0.3649, 0.1221, 0.2138], ["O", "2i", 0.1334, 0.5044, 0.6015], ["O", "2i", 0.142, 0.2761, 0.2776], ["O", "2i", 0.3068, 0.6461, 0.8152], ["O", "2i", 0.3728, 0.9112, 0.962], ["O", "2i", 0.4695, 0.4207, 0.9007], ["O", "2i", 0.4851, 0.0076, 0.2095], ["N", "2i", 0.0523, 0.7422, 0.4442], ["N", "2i", 0.3212, 0.5572, 0.9009], ["I", "2i", 0.467, 0.7668, 0.5242]], "relaxed_in": "r²SCAN+rVV10", "starting_structure": "a measured one from the Crystallography Open Database"}, "ground_state": {"method": "r²SCAN+rVV10", "program": "dft", "energy_above_hull_meV_per_atom": 330, "magnetic_order": "none"}, "notes_on_the_results": {"notes": ["Without the coupling, neither edge is a threefold level that lies clear of the other bands, so no split-off energy is given."]}, "run_times": {"this_property": ["r²SCAN single point, 2 runs (62 atoms): 11 s (18 k-points) and 16 s (75 k-points) on 16 vCPUs.", "r²SCAN single point with band energies, 2 runs (62 atoms, 18 k-points): 42 s (bands at 96 k-points) and 52 s (bands at 67 k-points) on 16 vCPUs.", "r²SCAN+SOC single point with band energies (62 atoms, 18 k-points, with a search for the band edges over many further k-points): 41 s on 16 vCPUs (Intel Xeon).", "Together these used 43 vCPU-minutes."]}}